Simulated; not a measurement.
{"step": "MoO* → Mo* + O*", "covered_by": "O*, 12 in the cell, or 10.7 a nm²", "face": "Mo(110)", "about": "Part of a network of reactions for the thermal atomic layer deposition of Mo on itself. The slab was cut from the crystal at rev-vdW-DF2's lattice (a = 3.149 Å), and is 6.7 Å thick, with its lowest 50% of atoms held. In rev-vdW-DF2's tests of this slab with Cl, CO and an adatom, a finer k-mesh than the energies' moved an energy of adsorption by up to 0.03 eV (1.5%), a wider cell (where the site was the same) by 0.02 eV (0.8%), and more held layers by 0.02 eV (0.9%), where the percentages are of those energies' mean size. ", "method": "Plane-wave PAW DFT in our DFT code. rev-vdW-DF2 made the structures and vibrations, from starts that learned potentials proposed, and r²SCAN+rVV10, optB88-vdW and RPBE are single points on those structures. optB88-vdW is close kin to rev-vdW-DF2, so their agreement shows little. RPBE has no dispersion, so it binds large fragments too weakly, to the slab and to each other. A star marks what is adsorbed. Energies are electronic, with no zero-point energy unless they say so. PET-MAD ran with D3 dispersion. The slab is Mo64, with its lowest 32 atoms held, in a cell of 1.12 nm² by 22.5 Å, with a dipole correction. Its k-mesh is 2×2 shifted for structures and 3×3 for energies, which are extrapolated from a Gaussian smearing of 0.2 eV. Each energy had a search for lower electronic states. rev-vdW-DF2's also tested for a magnet, and the other methods have spin only where it found one. In a bond or a structure the slab's atoms are marked (s) and the layer's (l), and z is from the slab's highest atom under the layer alone. Atoms count as bonded within 1.22 times the sum of their covalent radii plus 0.1 Å, and hollows of different stacking aren't told apart. Wavenumbers are with the slab held still, so by the reduced mass the stretch of a bond to one of its atoms is too low, by up to about half where that atom is much the lighter. The layer is held still too, so the stretch of a heavy atom's bond to one of its light atoms can be several times too low. The layer's copies are spectators, and whatever the equation names is added to them. Every structure has that same count, which stay whole on the slab but are arranged anew, and its energy is taken against the layer alone, as its own search arranged it, which needn't be the lowest way. What is added can squeeze the spectators into the rest of a small cell, which can cost more than on a wide face at this coverage. Only a metal atom that is added, bare or in a complex, may bond to spectators, and not if one of its ligands is their like. Any other bond to one counts as another species, and so as another step. Whether such a layer would form, or last at a process's temperature, isn't tested here. Each reactant and product is at its lowest found, in a cell of its own with the whole layer.", "the_layer_alone_in_rev-vdW-DF2": {"copies_by_their_bonds": {"O to 3 Mo": 11, "O to 4 Mo": 1}}, "search": "The learned potential PET-MAD began 18 scans and 40 guesses with the bonds half made, tried tops in 64 further arrangements of the spectators, and refined the lowest. DFT tried 3 of its lowest paths, and a lower one may exist. Moves between sites, of the spectators too, are taken to be faster than the step.", "known_errors": ["Against 15 barriers of small molecules on Ru, Rh, Ir and NiAl, derived from measurements (three are those of functionals that match molecular beams, one of them RPBE), the mean absolute error was 0.41 eV (46% of the mean size) in rev-vdW-DF2, 0.50 (55%) in r²SCAN+rVV10, 0.35 (39%) in optB88-vdW and 0.16 (18%) in RPBE. On average rev-vdW-DF2 put the 7 from the gas 0.56 eV (77%) too low, the 5 splittings on the surface 0.29 eV (31%) too low and the 3 recombinations 0.28 eV (22%) too high. In rev-vdW-DF2, 29 differences between them of over 0.2 eV (0.87 on average) were 58% off, and 86% had the right sign. So rev-vdW-DF2 missed our pass mark (0.2 eV and 25%, with differences under 50% off and 85% right in sign). RPBE met it. Trends between faces are barely tested. No measured case had a halogen, a precursor or a large ligand, or was on Mo or a silicide.", "In all 26 whole reactions that were checked against tabulated enthalpies (of metal halides, carbonyls and RuO₄), all four methods put the way from the gaseous precursor to the film too far uphill, by a mean 1.6 to 1.9 eV a molecule (47% to 57% of the mean size). Their spread doesn't show this error, and how it's shared among the steps is unknown.", "That check is of clean faces. Among spectators only two values were checked, water's binding among O on Ru and CO's barrier to burning among O on Rh (with 0.44 of a layer, against the measured 0.5), and the mean absolute error was 0.18 eV (20% of the mean size) in rev-vdW-DF2, 0.33 (37%) in r²SCAN+rVV10, 0.18 (21%) in optB88-vdW and 0.27 (30%) in RPBE. These are too few for a pass.", "A lower arrangement may exist. A fragment that is no step's reactant has seldom had such a start.", "Of 161 random states and tops on covered faces, a search twice as long from another seed found one lower by over 0.1 eV for 29 (18%), by 1.12 eV at most, and only a higher one for 25. It found one for 1 of the 2 that had none.", "In 14 random cases with no spin in the narrower cells, VASP's r²SCAN+rVV10 gave the saddles' heights over their two ends within 0.008 eV of this program's on average (1.0% of their mean size), and 0.04 eV at worst."], "outcome": "The top is a saddle that was converged on DFT's forces, with a negative curvature along its mode. DFT relaxations from its two sides gave the structures before and after it. Those could stop at 0.05 eV/Å, so either may be a shelf and no true minimum.", "top_above_the_reactants_eV": {"covered": {"rev-vdW-DF2": 0.9, "r²SCAN+rVV10": 1.0, "optB88-vdW": 0.91, "RPBE": 1.07, "range": "0.17 eV, 18% of their mean size (0.10 eV without RPBE)"}, "clean": {"rev-vdW-DF2": 0.19, "r²SCAN+rVV10": 0.21, "optB88-vdW": 0.16, "RPBE": 0.13}}, "rise_of_the_top_from_the_clean_face_eV": {"r²SCAN+rVV10": 1.85, "optB88-vdW": 1.8, "RPBE": 2.03, "signs": "agree"}, "rates": {"about": "By transition-state theory, at kT/h over the highest in free energy of the top and the two sides, with no tunnelling, diffusion or count of equivalent paths. Where two fragments meet, a constant is per site, and is to be multiplied by both coverages. The adsorbate's atoms vibrate harmonically on a rigid slab, with imaginary modes and those under 50 cm⁻¹ raised to that, which understates the entropy of what is loosely bound. They leave out the layer's own vibrations and the entropy of its arrangements. The products apart have no energy here, so no rise to them is counted.", "°C": [200, 300, 400], "forward": {"rev-vdW-DF2_zero_point_change_to_the_top_eV": -0.02, "rev-vdW-DF2_prefactor_over_the_top_at_300_°C_per_s": "5.4e+12", "log10_rate_constant_per_s": {"rev-vdW-DF2": [3.3, 5.0, 6.2], "r²SCAN+rVV10": [2.3, 4.2, 5.5], "optB88-vdW": [3.2, 4.9, 6.1], "RPBE": [1.6, 3.5, 4.9], "range": [1.7, 1.5, 1.3], "range_without_RPBE": [1.0, 0.8, 0.7]}}}, "in_rev-vdW-DF2": {"apart": {"MoO*": "Mo to 4 Mo; O to 3 Mo", "O*": "O to 3 Mo"}, "along_the_path": {"before": {"eV_against_the_top_on_the_structures_mesh": -0.61, "parting_Mo1–O2_Å": 2.1, "bonded": "Mo to 4 Mo; O to 3 Mo"}, "top": {"eV_against_the_top_on_the_structures_mesh": 0.0, "parting_Mo1–O2_Å": 2.82, "bonded": "Mo to 4 Mo; O to 4 Mo"}, "after": {"eV_against_the_top_on_the_structures_mesh": -0.04, "parting_Mo1–O2_Å": 2.98, "bonded": "Mo to 4 Mo; O to 4 Mo"}}, "at_the_top": {"bonds_to_the_slab_Å": {"Mo1–Mo(s)": [2.41, 2.48, 2.55, 2.62], "O2–Mo(s)": [2.04, 2.11, 2.18, 2.34]}, "bader_charge_e": -0.82, "bader_charges_e": {"Mo1": 0.25, "O2": -1.07}, "work_function_eV": {"the_layer_alone": 5.94, "with_it": 5.62}, "wavenumbers_cm-1": "101 109 144 211 402 468", "to_the_nearest_spectators_Å": ["O2–O(l) 2.51", "O2–O(l) 3.12", "Mo1–O(l) 3.27"], "structure_Å": "Mo1 0.00 0.00 1.54; O2 2.73 0.38 0.92; Mo(s) -1.08 -1.36 -0.14; Mo(s) -1.56 1.33 0.02; Mo(s) 1.59 -1.13 0.00; Mo(s) 1.25 1.56 -0.16; Mo(s) 4.35 -1.00 -0.05; Mo(s) 3.95 1.62 -0.15; O(l) 2.95 -2.12 1.03; O(l) 4.17 3.15 1.13; O(l) -3.19 0.54 1.08"}}, "notes": ["Mo* is bonded to a spectator, which the reactant and the top weren't allowed to be. So the two sides aren't alike, and no energy or rate is taken from the products."], "doubts": ["Some of these results are doubtful; see the notes after them."], "notes_on_the_results": {"doubts": ["In rev-vdW-DF2 3 of 5 starts of MoO* didn't stay as they were. The lowest of those bonded to a spectator, or changed or pushed off one, 0.10 eV above the given state.", "On a rigid slab the saddle has no imaginary mode, so its lowest one is left out of the rates."]}, "run_times": ["a search for a fragment's layers with the learned potential PET-MAD (89 atoms): 1,288 s on 16 vCPUs (AMD EPYC).", "anneals by molecular dynamics, and relaxations with a learned potential, and not DFT (76 atoms): 125 s on one shared H100.", "relaxations with a learned potential, and not DFT (76 atoms): 2 s on one shared H100.", "rev-vdW-DF2 relaxation of a slab in our DFT code, 5 runs (76 atoms): 40 to 95 s each on 16 vCPUs (AMD EPYC, Intel Xeon).", "rev-vdW-DF2 single point on a slab in our DFT code, with a search for lower electronic states, 3 runs (76 to 78 atoms): 17 to 866 s each on 16 vCPUs (AMD EPYC, Intel Xeon).", "a search for a fragment's poses with the learned potential PET-MAD (66 atoms): 98 s on 16 vCPUs (AMD EPYC).", "a search for a step's saddles with the learned potential PET-MAD, 2 runs (66 to 78 atoms): 265 to 1,244 s each on 16 vCPUs (AMD EPYC).", "a search for a fragment's poses among spectators with the learned potential PET-MAD (78 atoms): 268 s on 16 vCPUs (Intel Xeon).", "rev-vdW-DF2 search for a saddle and its ends in our DFT code, with the learned potential PET-MAD choosing the steps (78 atoms): 1,097 s on 16 vCPUs (AMD EPYC).", "r²SCAN+rVV10 single point on a slab in our DFT code, with a search for lower electronic states, 2 runs (76 to 78 atoms): 117 to 158 s each on 16 vCPUs (AMD EPYC).", "optB88-vdW single point on a slab in our DFT code, with a search for lower electronic states, 2 runs (76 to 78 atoms): 35 to 173 s each on 16 vCPUs (AMD EPYC, Intel Xeon).", "RPBE single point on a slab in our DFT code, with a search for lower electronic states, 2 runs (76 to 78 atoms): 31 to 57 s each on 16 vCPUs (AMD EPYC).", "rev-vdW-DF2 force constants of an adsorbate by finite differences in our DFT code (78 atoms): 584 s on 16 vCPUs (Intel Xeon)."]}